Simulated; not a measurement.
{"formula": "CaAl2Si2O8", "space_group": "P-3c1", "property": "lattice thermal conductivity", "of": {"temperature_K": 600}, "method": {"name": "the phonons' Boltzmann equation with three-phonon, four-phonon and isotope scattering, and wave-like tunnelling between branches, on forces from r²SCAN", "program": "The DFT code, phono3py 4.13 and FourPhonon 1.3, with our own scripts for the force constants", "known_error": "In our test of r²SCAN near 300 K on 44 crystals that are bonded in three dimensions, it lay typically 13% above single crystals' measured values and 50% above polycrystals', and one in ten was off by a factor of 2."}, "notes": ["The crystal is taken as perfectly ordered, and any mixing of its elements on one kind of site, as in a solid solution, would usually lower the conductivity, and greatly if their masses differ widely.", "The conductivity is a mean over directions, for the perfect lattice as it is at 0 K, whether or not that survives to this temperature.", "The force constants were fitted to the forces in 54 randomly displaced supercells, with Born charges found by perturbation theory with r²SCAN.", "The strongest bonds set the cubic forces' share, which says little of a loosely held atom.", "The carriers' medians are weighted by the heat that each mode carries, and that of the free path needn't be the product of the other two. These medians follow whichever modes still carry the heat, so more scattering can raise them.", "Branches are counted from the lowest at each wavevector.", "The phonons' mesh has 243 wavevectors, and a listed mode's share of the heat is that of all its equivalent wavevectors together. The modes nearest Γ also stand for the longer waves that the mesh misses, so their shares, and those of the lowest frequencies, depend on the mesh.", "Tunnelling between branches is in the conductivity, and is left out of the shares of the heat and of the medians.", "An element's sites are numbered in the order in which the structure lists them.", "Wavevectors q are in the reciprocal axes of the conventional cell.", "The remaining notes are on the crystal's structure and ground state.", "The gap in r²SCAN is typically 20 to 30% too narrow, by our tests."], "structure": {"cell": {"a": 5.111, "c": 14.725}, "sites": [["Ca", "2b", 0, 0, 0], ["Al", "4d", "1/3", "2/3", 0.1409], ["Si", "4d", "1/3", "2/3", 0.3641], ["O", "4d", "1/3", "2/3", 0.2565], ["O", "12g", 0.0135, 0.3908, 0.4034]], "relaxed_in": "r²SCAN", "starting_structure": "a calculated one from the Materials Project"}, "values": {"conductivity_W_per_m_K": 4.8, "conductivity_by_axis_W_per_m_K": {"a": 5.5, "b": 5.5, "c": 3.4}, "isotopically_pure_conductivity_W_per_m_K": 4.8, "conductivity_in_100_nm_grains_W_per_m_K": 4.1, "conductivity_by_axis_within_one_100_nm_grain_W_per_m_K": {"a": 4.7, "b": 4.7, "c": 2.8}, "frequency_below_which_heat_is_carried_in_100_nm_grains_cm-1": {"50%": 115, "90%": 391}, "percent_of_heat_by_the_lowest_three_branches_in_100_nm_grains": 40, "lattice_thermal_diffusivity_mm2_per_s": 1.7, "isochoric_heat_capacity_MJ_per_m3_K": 2.79, "heat_carriers": {"median_free_path_nm": 11, "median_speed_km_per_s": 3.5, "median_lifetime_ps": 3.4, "percent_of_heat_capacity_that_carries_half_the_heat": 1.9}, "frequency_below_which_heat_is_carried_cm-1": {"50%": 103, "90%": 349}, "percent_of_heat_by_frequency_cm-1": {"0 to 100": 49, "100 to 200": 31, "200 to 300": 8, "300 to 400": 4, "400 to 500": 2, "500 to 600": 1, "600 to 700": 1, "over 700": 4}, "percent_of_heat_by_branch": {"1": 14, "2": 22, "3": 10, "4": 6, "5": 9, "6": 4, "7 to 78": 34}, "modes_that_carry_the_most_heat": [{"branch": 2, "at": "q = (1/9, 0, 0)", "equivalent_wavevectors": 6, "frequency_cm-1": 37, "speed_km_per_s": 4.3, "lifetime_ps": 22, "percent_of_heat": 5.5}, {"branch": 3, "at": "q = (1/9, 0, 0)", "equivalent_wavevectors": 6, "frequency_cm-1": 69, "speed_km_per_s": 7.8, "lifetime_ps": 6.0, "percent_of_heat": 4.9}, {"branch": 2, "at": "q = (1/9, 0, 1/3)", "equivalent_wavevectors": 6, "frequency_cm-1": 51, "speed_km_per_s": 4.3, "lifetime_ps": 16, "percent_of_heat": 3.4}, {"branch": 2, "at": "q = (0, 1/9, 1/3)", "equivalent_wavevectors": 6, "frequency_cm-1": 52, "speed_km_per_s": 4.3, "lifetime_ps": 15, "percent_of_heat": 3.2}, {"branch": 1, "at": "q = (1/9, 0, 0)", "equivalent_wavevectors": 6, "frequency_cm-1": 31, "speed_km_per_s": 3.8, "lifetime_ps": 11, "percent_of_heat": 2.1}, {"branch": 1, "at": "q = (1/9, 0, 1/3)", "equivalent_wavevectors": 6, "frequency_cm-1": 44, "speed_km_per_s": 3.9, "lifetime_ps": 9.9, "percent_of_heat": 1.7}, {"branch": 5, "at": "q = (1/9, 0, 1/3)", "equivalent_wavevectors": 6, "frequency_cm-1": 83, "speed_km_per_s": 6.7, "lifetime_ps": 3.3, "percent_of_heat": 1.7}, {"branch": 5, "at": "q = (0, 0, 1/3)", "equivalent_wavevectors": 2, "frequency_cm-1": 57, "speed_km_per_s": 7.3, "lifetime_ps": 6.7, "percent_of_heat": 1.7}], "heat_capacity_weighted_anharmonic_linewidth_percent_of_frequency": 2.3, "cubic_forces_at_classical_thermal_displacements_percent_of_harmonic": 19, "four_phonon_percent_of_heat_carrying_phonons_scattering": 12, "tunnelling_percent_of_conductivity": 13}, "ground_state": {"method": "r²SCAN", "program": "dft", "energy_above_hull_meV_per_atom": 1, "magnetic_order": "none"}, "notes_on_the_results": {"notes": ["The conductivity would be 14% higher without four-phonon scattering, and 1% higher in the relaxation-time approximation.", "Our own correction for the longest sound waves, which phono3py's mesh samples poorly, gives 10% of the conductivity.", "The grains' walls are taken to scatter every phonon. The conductivity in grains includes 0.62 W/(m K) of tunnelling, which was calculated again with the walls' scattering added to the modes' widths. The values by axis within one grain include tunnelling.", "Tunnelling isn't calculated again for the mean values without four-phonon scattering and with one isotope of each element, but is held at 0.61 W/(m K).", "By the fitted force constants, the lowest optical mode at Γ is 79 cm⁻¹, moving the atoms mostly perpendicular to c, with 42% of its kinetic energy on O (42% on O2), 20% on Al, 20% on Ca and 18% on Si; and the lowest mode of the waves that double the cell, at A, is 41 cm⁻¹, moving the atoms mostly perpendicular to c, with 47% of its kinetic energy on O (36% on O2 and 11% on O1), 20% on Si, 20% on Al and 13% on Ca. A mode can be low because its atoms are heavy, so these shares needn't show which atom is held most loosely.", "A separate calculation of its harmonic spectrum, by frozen waves, found no imaginary mode at its own wavevectors."]}, "run_times": {"this_property": ["Drawing of randomly displaced supercells: 2 s on 4 vCPUs (Intel Xeon).", "r²SCAN single point, 55 runs: from 11 s (78 atoms, 4 k-points) to 2.8 min (130 atoms, 3 k-points) on 4 vCPUs, summing to 35 min.", "r²SCAN single point, 3 runs (130 atoms, 3 k-points): 10 to 12 s each on 16 vCPUs, summing to 33 s.", "r²SCAN DFPT permittivity and Born charges with their ground state (26 atoms, 36 k-points, further k-points of its own for the field's response): 42 s on 4 vCPUs (Intel Xeon 6975P-C).", "phono3py and FourPhonon, phonon Boltzmann transport with three-phonon scattering and randomly sampled four-phonon processes, after a fit of force constants to given forces (26 atoms, 243 three-phonon q-points): 4.9 min on 16 vCPUs (AMD EPYC).", "Together these used 3.9 vCPU-hours."]}}